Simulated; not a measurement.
{"material": "amorphous SiO₂/largely crystalline HfO₂ with an oxide layer of 50% Sn and 50% W, at 10.9×10¹⁴ cations/cm²", "family": "thinner and thicker dipole layers between amorphous silica and largely crystalline hafnia", "design": {"dopant": "W", "codopant": "Sn", "share": 50, "cations": 12}, "added_cations_1e14_per_cm2": {"Sn": 5.44, "W": 5.44}, "method": "Learned potentials made this structure. NEP89 quenched the two films, and PET-MAD relaxed them, and then, with every mass set to 25 u, melted the middle of the stack at 5000 K, held it at 3200 K for 4.5 ps, cooled it to 1400 K in 9 ps and then to 100 K, and relaxed it. r²SCAN at 500 eV (PAW, Γ point, dipole correction) then relaxed it for up to 12 steps, towards 0.12 eV/Å. Atoms tagged 0 stayed where the potentials put them, and those tagged 2 moved as one body. The undoped stacks' and crystalline oxides' values were calculated beforehand in the DFT code, with the same PAW files. A threshold shift is the vacuum step of a blank, which is the same stack with a layer of HfO₂, less this stack's. The blank's layer has as many cations as this one. What HSE06 adds to the blank is taken from a blank with eight. No cell was tested for whether bonds still join the silica to the hafnia.", "check_against_measurements": "At this dose the method failed its check. With La, Al and Y, mean shifts from the blank were 0.37 V off, where predicting no shift gives 0.29, though the three came out in the measured order. From the stack with no layer, which wasn't the check's zero, they were 0.20 V off. The measured values were interpolated or scaled from other doses, and the other elements and quantities are unchecked at this one. No measured shift was compared for Sn. No measured shift was compared for W.", "limits": "There is no silicon channel, gate metal or fixed charge, and the layer was put at the interface by hand. The potentials have no explicit long-range electrostatics. PET-MAD's energies favour large dipoles more than r²SCAN's do, so it probably exaggerates differences between layers. The slab's free faces can set its gap. The melt's height is fixed by an assumed volume for each oxide, which the added thickness mostly repeats.", "note": "This is one small glass. Its step scatters from glass to glass by 0.6 to 1.2 V, depending on the layer, so only the mean of many is a prediction. A state's shares are as the DFT code divides it among the atoms, and another division would give other shares.", "zero_of_the_shifts": "The blank only adds HfO₂ to HfO₂, which should shift nothing, yet its vacuum step lies 0.41 ± 0.05 V from that of the stack with no layer, for an unknown cause. So the zero of these shifts is unsure by about that much, and those from the blank were mostly more negative than the measured ones.", "threshold_shift_of_all_cells_V": {"mean": -0.424, "standard_error": 0.084, "cells": 115, "mean_from_the_stack_with_no_layer": -0.031}, "r2SCAN": {"vacuum_step_hafnia_less_silica_eV": -2.285, "slab_gap_eV": 2.219, "highest_filled_state_shares": {"Si": 0.02, "O": 0.96, "Hf": 0.0, "Sn": 0.01, "W": 0.0}, "lowest_empty_state_shares": {"Si": 0.0, "O": 0.43, "Hf": 0.02, "Sn": 0.03, "W": 0.52}, "threshold_shift_V": 0.462, "largest_force_left_eV_per_angstrom": 0.079, "dopants": {"Sn": {"effective_coordination_number": 4.79, "oxygen_bond_angstrom": 2.051, "share_of_its_oxygens_on_Si": 0.22, "share_of_its_oxygens_on_Hf": 0.52}, "W": {"effective_coordination_number": 4.22, "oxygen_bond_angstrom": 1.819, "share_of_its_oxygens_on_Si": 0.16, "share_of_its_oxygens_on_Hf": 0.32}}, "Si_O_Si_bridges": 43, "oxygens_on_one_Si": 10, "O_O_bonds": 1}, "structure_from_the_learned_potentials": {"cell_angstrom": [10.5, 10.5, 32.0], "elements": "Si Si Si O O O O O Si O O O O O O O O O Si O Si O O O Si O O O O O Si O Si O O Si Si O Si Si Si O O O Si O O O Si O O Si O Si Si O O O O O O O O Si O O O Si Si O Si Si Hf O O Hf Hf O Hf O O O O O O Hf O Hf O Hf Hf O O Hf Hf O O O O Hf O O Hf O O O O Hf Hf Hf O Hf O O O O O Hf O O O O O Hf O Hf Hf O Hf O O O Hf O Hf O O O O O Hf O O O O Sn O O W O Sn Sn O O O O O O O O O O O O O O W Sn Sn O O O O O O O Sn W O O W O W O O W", "tags": "101000110010010110110100101010110101100011110110011011010001100101011000122122212221121222221212122211121121112211112121112121221111222221211121111111111111111111111111111111111111111111", "positions_angstrom": [[4.846, 8.106, 11.456], [5.356, 6.507, 6.014], [5.524, 1.636, 9.386], [4.18, 5.397, 5.853], [1.628, 4.806, 5.781], [1.114, 8.47, 7.948], [4.661, 2.482, 10.441], [5.054, 3.982, 12.486], [8.049, 5.33, 6.226], [6.78, 2.412, 8.678], [8.943, 9.317, 14.894], [6.089, 2.103, 6.162], [2.906, 4.525, 8.077], [2.955, 2.337, 12.588], [0.042, 10.028, 6.149], [8.677, 1.316, 15.098], [5.148, 6.678, 12.171], [6.75, 5.894, 5.42], [2.904, 5.601, 9.276], [5.721, 9.22, 12.205], [1.043, 8.726, 6.356], [5.445, 8.028, 9.944], [2.514, 9.02, 5.796], [9.442, 9.755, 8.482], [0.786, 1.757, 9.599], [4.476, 9.098, 7.7], [3.265, 8.412, 11.389], [7.927, 3.803, 6.734], [1.543, 9.892, 12.8], [8.487, 1.21, 6.931], [0.391, 4.683, 10.437], [10.28, 1.421, 10.862], [0.017, 8.71, 9.106], [0.377, 4.8, 12.064], [3.513, 2.834, 6.14], [9.576, 7.906, 15.366], [7.931, 10.488, 14.466], [0.571, 7.324, 5.695], [4.574, 1.642, 6.513], [4.758, 7.742, 8.534], [4.464, 2.511, 12.056], [0.973, 3.373, 9.738], [6.261, 0.491, 10.349], [5.421, 1.358, 12.684], [0.358, 5.767, 6.134], [2.137, 1.047, 10.142], [0.801, 8.952, 10.492], [5.62, 6.753, 7.596], [9.351, 6.058, 8.66], [1.483, 5.822, 10.018], [9.375, 4.96, 9.863], [4.083, 9.208, 6.119], [4.004, 5.172, 10.377], [1.372, 5.735, 13.007], [9.804, 0.37, 7.353], [9.561, 7.446, 9.417], [4.896, 7.964, 5.395], [0.142, 5.61, 7.755], [4.504, 1.344, 8.118], [7.702, 0.16, 12.856], [2.921, 5.4, 12.762], [0.369, 1.413, 8.058], [4.37, 0.25, 5.695], [4.299, 5.314, 11.965], [9.456, 5.36, 5.399], [1.19, 7.293, 12.588], [3.315, 7.041, 8.7], [1.702, 8.619, 11.813], [6.308, 0.204, 11.969], [8.207, 6.273, 7.546], [3.06, 4.377, 6.454], [7.349, 2.369, 7.142], [6.182, 7.639, 21.204], [9.796, 5.24, 26.549], [6.299, 8.047, 26.605], [7.981, 10.325, 22.493], [1.049, 9.198, 26.174], [9.798, 10.49, 26.55], [8.046, 3.947, 26.178], [8.036, 6.642, 21.237], [1.048, 7.728, 24.783], [1.046, 5.204, 24.591], [2.796, 5.24, 26.545], [9.908, 6.291, 22.937], [8.063, 1.334, 21.002], [2.798, 1.364, 25.075], [4.453, 3.62, 20.991], [8.05, 9.197, 26.178], [6.294, 2.797, 26.605], [6.297, 1.361, 25.08], [1.047, 3.948, 26.173], [8.045, 2.476, 24.792], [6.278, 3.813, 22.798], [2.798, 6.614, 25.075], [7.962, 5.009, 22.417], [4.556, 10.453, 24.592], [7.598, 1.478, 18.441], [2.798, 8.05, 26.6], [4.553, 5.204, 24.593], [4.548, 3.948, 26.175], [2.84, 1.042, 22.975], [0.833, 6.059, 20.731], [2.897, 7.696, 21.074], [8.048, 7.727, 24.789], [9.627, 9.089, 22.528], [0.613, 3.082, 16.094], [8.047, 5.201, 24.595], [0.531, 4.725, 19.167], [9.897, 7.543, 21.249], [1.08, 10.134, 22.493], [4.55, 7.728, 24.787], [9.795, 1.362, 25.078], [6.316, 9.06, 22.721], [8.627, 3.533, 16.583], [1.353, 3.605, 20.774], [3.578, 3.592, 15.939], [8.047, 10.452, 24.595], [6.156, 2.496, 21.296], [6.297, 5.238, 26.552], [9.708, 3.837, 22.252], [9.79, 3.068, 19.27], [1.083, 8.682, 21.034], [1.046, 10.453, 24.591], [7.856, 3.635, 18.541], [9.801, 8.05, 26.601], [4.557, 10.201, 22.462], [4.551, 9.198, 26.176], [1.045, 2.477, 24.784], [1.067, 4.913, 22.493], [2.858, 9.05, 22.689], [6.29, 1.127, 22.903], [6.216, 6.336, 22.915], [6.299, 6.612, 25.079], [4.548, 2.478, 24.786], [9.797, 6.613, 25.077], [6.298, 10.488, 26.554], [2.799, 10.49, 26.544], [1.235, 1.08, 21.032], [2.796, 2.8, 26.599], [4.528, 1.126, 20.976], [4.487, 5.016, 22.491], [2.681, 6.358, 22.77], [9.798, 2.8, 26.602], [9.84, 1.073, 22.886], [2.404, 7.599, 18.948], [8.192, 6.112, 12.82], [7.903, 9.21, 17.882], [2.298, 4.006, 18.183], [8.116, 6.989, 18.257], [4.623, 0.862, 16.885], [2.882, 2.352, 21.361], [1.941, 4.668, 16.171], [9.556, 6.915, 14.139], [9.456, 7.744, 19.242], [9.909, 0.12, 19.345], [8.818, 4.065, 14.104], [4.53, 8.879, 20.835], [8.59, 7.181, 16.487], [6.62, 7.343, 19.15], [5.54, 8.136, 16.501], [3.102, 2.816, 18.33], [6.5, 10.361, 15.208], [2.758, 3.806, 22.874], [0.499, 8.163, 16.199], [5.734, 3.148, 18.495], [7.446, 3.938, 20.572], [2.065, 7.716, 17.182], [7.261, 4.696, 15.647], [10.0, 2.176, 21.082], [3.063, 9.151, 16.839], [4.54, 6.369, 20.974], [0.28, 2.108, 13.607], [9.043, 5.4, 18.875], [0.889, 5.83, 17.506], [6.779, 5.935, 14.309], [4.108, 9.216, 14.402], [1.41, 1.198, 12.072], [4.693, 2.648, 17.079], [7.551, 9.404, 20.596], [3.029, 6.515, 16.306], [8.206, 10.432, 19.128], [1.087, 5.264, 14.519], [9.778, 2.773, 14.914], [7.052, 5.372, 17.555], [6.014, 3.106, 15.902], [4.897, 9.588, 15.867]]}, "structure_after_r2SCAN": {"cell_angstrom": [10.5, 10.5, 32.0], "elements": "Si Si Si O O O O O Si O O O O O O O O O Si O Si O O O Si O O O O O Si O Si O O Si Si O Si Si Si O O O Si O O O Si O O Si O Si Si O O O O O O O O Si O O O Si Si O Si Si Hf O O Hf Hf O Hf O O O O O O Hf O Hf O Hf Hf O O Hf Hf O O O O Hf O O Hf O O O O Hf Hf Hf O Hf O O O O O Hf O O O O O Hf O Hf Hf O Hf O O O Hf O Hf O O O O O Hf O O O O Sn O O W O Sn Sn O O O O O O O O O O O O O O W Sn Sn O O O O O O O Sn W O O W O W O O W", "tags": "101000110010010110110100101010110101100011110110011011010001100101011000122122212221121222221212122211121121112211112121112121221111222221211121111111111111111111111111111111111111111111", "positions_angstrom": [[4.754, 8.11, 11.46], [5.356, 6.507, 6.014], [5.496, 1.674, 9.379], [4.18, 5.397, 5.853], [1.628, 4.806, 5.781], [1.114, 8.47, 7.948], [4.608, 2.534, 10.411], [4.904, 3.972, 12.52], [8.049, 5.33, 6.226], [6.78, 2.412, 8.678], [8.52, 9.275, 14.888], [6.089, 2.103, 6.162], [2.906, 4.525, 8.077], [2.77, 2.413, 12.526], [0.042, 10.028, 6.149], [8.423, 1.307, 15.159], [5.046, 6.688, 12.185], [6.75, 5.894, 5.42], [2.87, 5.607, 9.269], [5.615, 9.23, 12.216], [1.043, 8.726, 6.356], [5.395, 8.029, 9.968], [2.514, 9.02, 5.796], [9.442, 9.755, 8.482], [0.767, 1.766, 9.589], [4.476, 9.098, 7.7], [3.171, 8.401, 11.414], [7.927, 3.803, 6.734], [1.431, 9.903, 12.823], [8.487, 1.21, 6.931], [0.368, 4.678, 10.405], [10.207, 1.459, 10.819], [0.017, 8.71, 9.106], [0.318, 4.793, 12.029], [3.513, 2.834, 6.14], [9.161, 7.847, 15.261], [7.611, 10.532, 14.492], [0.571, 7.324, 5.695], [4.574, 1.642, 6.513], [4.758, 7.742, 8.534], [4.294, 2.534, 12.007], [0.978, 3.377, 9.721], [6.172, 0.518, 10.359], [5.165, 1.329, 12.658], [0.358, 5.767, 6.134], [2.084, 1.024, 10.169], [0.754, 8.983, 10.504], [5.62, 6.753, 7.596], [9.351, 6.058, 8.66], [1.44, 5.838, 10.0], [9.351, 4.939, 9.836], [4.083, 9.208, 6.119], [3.904, 5.168, 10.426], [1.252, 5.751, 12.992], [9.804, 0.37, 7.353], [9.567, 7.441, 9.422], [4.896, 7.964, 5.395], [0.142, 5.61, 7.755], [4.504, 1.344, 8.118], [7.502, 0.282, 12.888], [2.822, 5.451, 12.841], [0.369, 1.413, 8.058], [4.37, 0.25, 5.695], [4.181, 5.329, 12.01], [9.456, 5.36, 5.399], [1.058, 7.314, 12.607], [3.315, 7.041, 8.7], [1.614, 8.629, 11.835], [6.138, 0.234, 11.966], [8.207, 6.273, 7.546], [3.06, 4.377, 6.454], [7.349, 2.369, 7.142], [5.557, 7.74, 21.032], [9.148, 5.343, 26.376], [5.651, 8.15, 26.431], [7.325, 10.436, 22.29], [0.402, 9.301, 26.0], [9.15, 10.593, 26.377], [7.399, 4.051, 26.005], [7.414, 6.752, 21.11], [0.4, 7.831, 24.61], [0.398, 5.307, 24.418], [2.149, 5.343, 26.371], [9.302, 6.405, 22.776], [7.484, 1.404, 20.743], [2.15, 1.468, 24.901], [3.79, 3.734, 20.844], [7.402, 9.3, 26.004], [5.647, 2.9, 26.432], [5.649, 1.464, 24.907], [0.399, 4.051, 26.0], [7.397, 2.58, 24.618], [5.64, 3.935, 22.566], [2.151, 6.717, 24.902], [7.327, 5.1, 22.239], [3.908, 10.556, 24.419], [7.248, 1.451, 18.084], [2.151, 8.153, 26.427], [3.905, 5.308, 24.42], [3.9, 4.051, 26.002], [2.188, 1.156, 22.803], [0.236, 6.146, 20.565], [2.282, 7.806, 20.948], [7.4, 7.83, 24.616], [8.98, 9.216, 22.331], [0.335, 3.075, 16.053], [7.399, 5.304, 24.421], [-0.041, 4.804, 19.019], [9.288, 7.629, 21.099], [0.436, 10.233, 22.324], [3.902, 7.832, 24.613], [9.148, 1.465, 24.904], [5.689, 9.17, 22.55], [8.366, 3.671, 16.501], [0.713, 3.69, 20.657], [3.296, 3.559, 16.03], [7.399, 10.555, 24.422], [5.512, 2.626, 21.021], [5.649, 5.341, 26.379], [9.097, 3.944, 22.144], [9.251, 3.09, 19.123], [0.467, 8.762, 20.906], [0.398, 10.556, 24.418], [7.352, 3.592, 18.382], [9.153, 8.153, 26.428], [3.933, 10.317, 22.284], [3.903, 9.301, 26.002], [0.398, 2.58, 24.61], [0.453, 5.019, 22.343], [2.234, 9.174, 22.535], [5.661, 1.248, 22.68], [5.574, 6.448, 22.75], [5.651, 6.715, 24.905], [3.9, 2.582, 24.612], [9.149, 6.716, 24.903], [5.65, 10.591, 26.38], [2.151, 10.594, 26.37], [0.572, 1.174, 20.874], [2.148, 2.903, 26.426], [3.857, 1.223, 20.794], [3.864, 5.116, 22.328], [2.052, 6.468, 22.625], [9.15, 2.903, 26.429], [9.179, 1.191, 22.732], [1.838, 7.735, 18.823], [7.967, 5.937, 12.684], [7.333, 9.145, 17.689], [1.886, 4.031, 18.192], [7.531, 7.015, 18.108], [4.189, 0.85, 16.87], [2.242, 2.447, 21.189], [1.636, 4.662, 16.157], [9.221, 6.908, 13.998], [8.858, 7.763, 19.108], [9.371, -0.013, 19.17], [8.582, 3.989, 13.966], [3.906, 8.985, 20.678], [8.175, 7.075, 16.35], [6.031, 7.361, 19.007], [5.177, 8.104, 16.279], [2.652, 2.839, 18.396], [6.147, 10.451, 15.186], [2.129, 3.904, 22.726], [0.091, 8.132, 16.081], [5.283, 2.892, 18.799], [6.95, 4.015, 20.426], [1.66, 7.741, 17.044], [6.958, 4.712, 15.582], [9.362, 2.302, 20.967], [2.692, 9.145, 16.653], [3.911, 6.473, 20.812], [0.05, 2.041, 13.587], [8.505, 5.433, 18.742], [0.487, 5.832, 17.39], [6.48, 5.82, 14.155], [3.828, 9.284, 14.24], [1.279, 1.189, 12.06], [4.289, 2.594, 17.23], [6.895, 9.508, 20.394], [2.698, 6.493, 16.319], [7.679, 10.416, 18.9], [0.858, 5.282, 14.484], [9.525, 2.743, 14.847], [6.513, 5.376, 17.458], [5.771, 3.136, 16.29], [4.54, 9.596, 15.747]]}, "run_times": ["melt and quench of 2 cells with the learned potential PET-MAD, 64 runs (186 atoms): 2,515 to 9,291 s each on 4 vCPUs (AMD EPYC, Intel Xeon).", "r²SCAN relaxation, 127 runs (186 atoms): 167 to 864 s each on 16 vCPUs (AMD EPYC, Intel Xeon).", "HSE06 single point, 4 runs (186 atoms): 613 to 890 s each on 16 vCPUs (AMD EPYC)."]}